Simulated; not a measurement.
{"property": "binding energies and charge levels of a defect pair", "host": "bulk 2H-MoS₂", "formula": "MoS2", "space_group": "P6_3/mmc", "defect": "N on a site of S next to Ti on a site of Mo", "symbol": "N_S–Ti_Mo", "method": "The defects' values and the gaps are calculated by DFT, and not measured. The main ones are the hybrid HSE06's, with r²SCAN's beside them where those were obtained. The program is the DFT code (and for some runs version 0.2.0), a plane-wave PAW code, at 420 eV, with one mean-value k-point in each supercell. In every functional the cell is held at the measured lattice, and the host's sites and the distances between them are r²SCAN's. At each charge r²SCAN relaxed many starts in the small cell (sites, bonds made or broken, spins and random moves), and the best of those in the main cell. HSE06 then relaxed the best few at the charges that might be stable, with further starts where a carrier might settle on one atom. Charged cells have Kumagai and Oba's correction (Phys. Rev. B 89, 195205), by our own code, with the static permittivity. Band edges are the perfect crystal's in the same functional, a hybrid's from a coarse mesh plus r²SCAN's change to a fine one, and they aren't shifted to the measured gap. As a check of the size, r²SCAN's lowest structures were relaxed again in the large cell. There is no spin–orbit coupling, dispersion term or vibrational energy. Each run's spin is collinear and fixed. Open shells with no net spin were tried only on dangling bonds in a covalent crystal, or where some moments had turned over by themselves. Holes on separate anions were mostly tried only with parallel spins, so their net spin is undecided.", "known_error": "Against 60 measured levels of pairs, most of them in Si and none a deep one in an oxide, this method's HSE06 missed by 0.09 eV on average and by at most 0.42, so close levels or spins may be in the wrong order, and 14 of the 60 came out metastable or at or beyond a band's edge. Against 18 measured binding energies HSE06 missed by 0.21 eV on average and by at most 0.74, nearly always binding too strongly. Other functionals' values weren't checked against measurements. Levels in wide-gap oxides and nitrides are probably less sure, since they move with the share of exact exchange. The large cell moved about 95% of r²SCAN's levels and bindings by 0.09 eV or less, though it tends to move a layered host's further. Searching 61 defects again, with three times the random moves, found a lower state in HSE06 for 5 of them, by 0.2 to 0.5 eV, and at 7 of 183 stable charges.", "definitions": "The two parts are nearest neighbours of their kinds of site, and an interstitial lies beside its partner or on an atom beside it. A binding energy is the separate parts' energy less the pair's, so it's positive where they attract. At a fixed charge the parts share it in the cheapest way that their counted states allow, which may leave a hole (h⁺) or an electron (e⁻) to the crystal. At a given Fermi level each has its own stable charge, and electrons come and go at that level. A neutral defect is the lowest of its neutral state and its charged ones with their carriers given to the crystal, at the band's edge or self-trapped. Each charge has the lowest sites, shape and spin that were found for it, so a level may join states on unlike sites. Levels are thermodynamic. Stable charges, structures and unlabelled values are HSE06's. A level at or just beyond an edge is of a localised state, and may lie inside the real gap, above all where HSE06's is too narrow. Another functional's values are for the same charges, from its own valence band, and may lie outside its own gap. They're left out where no such state was obtained in it, or its lowest isn't counted. A state isn't counted if a carrier has over 30% of its weight spread on the far half of the atoms, so shallow, hydrogen-like levels are missing, and such a donor or acceptor shows as charged across the gap. Nor is one in which the host breaks down at an extreme charge, by joining its anions with more holes than the parts bring or by further atoms leaving their sites, though most that have a milder charge's shape do count, as do most pairs with v_O at +2. Such states weren't searched in full. A state's energy is its cell's less the perfect cell's, with its electrons exchanged at the valence band's top and no reservoir for its atoms. Its nearest atoms are in Å from its middle. An atom's moment is the spin in its share of the cell, which can be a neighbour's dangling bond's. A small v is a vacancy.", "notes_with_values_in_HSE06_unless_they_name_another_method": ["Some of these results are doubtful; see the notes after them."], "band_gap_eV": {"HSE06": 1.44, "r2SCAN": 1.0}, "binding_energies": {"at_fixed_charge": [{"reaction": "N_S(0) + Ti_Mo(-1) → N_S–Ti_Mo(-1)", "binding_eV": {"HSE06": 0.31, "r2SCAN": 0.24, "r2SCAN_in_the_large_cell": 0.22}}, {"reaction": "N_S(-1) + Ti_Mo(-1) → N_S–Ti_Mo(-2)", "binding_eV": {"HSE06": -0.28, "r2SCAN": -0.31, "r2SCAN_in_the_large_cell": -0.27}}], "by_fermi_level_in_HSE06": [{"fermi_level": "the valence band's top", "reaction": "N_S(0) + Ti_Mo(0) + e⁻ → N_S–Ti_Mo(-1)", "binding_eV": {"HSE06": 0.14}}, {"fermi_level": "mid-gap", "reaction": "N_S(-1) + Ti_Mo(-2) → N_S–Ti_Mo(-1) + 2 e⁻", "binding_eV": {"HSE06": -0.23}}, {"fermi_level": "the conduction band's bottom", "reaction": "N_S(-1) + Ti_Mo(-2) → N_S–Ti_Mo(-2) + e⁻", "binding_eV": {"HSE06": -1.1}}], "between_neutral_defects_in_HSE06": {"binding_eV": {"HSE06": 0.14}, "with_their_carriers_in_the_crystal": ["N_S–Ti_Mo(-1)"]}}, "stable_charges_in_HSE06": [-1, -2], "charge_transition_levels": [{"transition": "(-1/-2)", "above_valence_band_eV": {"HSE06": 0.87, "r2SCAN": 0.67, "r2SCAN_in_the_large_cell": 0.6}, "below_conduction_band_in_HSE06_eV": 0.57}], "levels_at_or_just_beyond_an_edge_in_HSE06": [{"transition": "(-2/-3)", "above_valence_band_eV": {"HSE06": 1.43, "r2SCAN": 1.14, "r2SCAN_in_the_large_cell": 1.04}, "below_conduction_band_in_HSE06_eV": 0.01}], "parts_alone": {"N_S": {"stable_charges_in_HSE06": [0, -1], "charge_transition_levels": [{"transition": "(0/-1)", "above_valence_band_eV": {"HSE06": 0.28, "r2SCAN": 0.12, "r2SCAN_in_the_large_cell": 0.11}, "below_conduction_band_in_HSE06_eV": 1.16}]}, "Ti_Mo": {"stable_charges_in_HSE06": [0, -1, -2], "charge_transition_levels": [{"transition": "(0/-1)", "above_valence_band_eV": {"HSE06": 0.17, "r2SCAN": 0.08, "r2SCAN_in_the_large_cell": 0.09}, "below_conduction_band_in_HSE06_eV": 1.26}, {"transition": "(-1/-2)", "above_valence_band_eV": {"HSE06": 0.61, "r2SCAN": 0.44, "r2SCAN_in_the_large_cell": 0.39}, "below_conduction_band_in_HSE06_eV": 0.82}]}}, "states": [{"method": "HSE06", "charge": -1, "stable_for_fermi_levels_eV": [0.0, 0.87], "net_spin_μB": 0, "structure": "One N lies 0.66 Å from a 3-fold site of S, with 1 Ti at 1.95 Å and 2 Mo at 1.97 Å. One Ti lies on a 6-fold site of Mo, with 1 N at 1.95 Å, 5 S at 2.42 to 2.48 Å and 2 Mo at 3.03 Å. Those two atoms are 1.95 Å apart.", "energy_eV": {"HSE06": 2979.246}, "of_which_Kumagai_Oba_correction_eV": 0.259, "nearest_atoms": ["N 0.75 -0.44 -0.44", "Ti -0.75 0.44 0.44", "Mo 2.27 0.40 0.49", "Mo 0.79 -2.17 0.49", "S -2.41 -0.46 -1.07", "S -0.81 2.32 -1.07", "S -2.44 -0.46 1.95", "S -0.82 2.34 1.95", "S 0.79 -0.45 2.17", "S -0.81 -3.11 -1.08", "S 2.29 2.26 -1.08", "S 3.88 -0.45 -1.08", "S 2.32 -3.15 -1.07", "Mo -2.45 -2.29 0.44", "Mo 0.76 3.27 0.43", "Mo -2.41 3.25 0.43", "Mo -4.02 0.46 0.43"], "next_state_found": {"method": "HSE06", "higher_by_eV": {"HSE06": 0.51}, "net_spin_μB": 2, "structure": "One N lies 0.68 Å from a 3-fold site of S, with 2 Mo at 1.96 to 1.97 Å and 1 Ti at 2.05 Å. One Ti lies on a 6-fold site of Mo, with 1 N at 2.05 Å, 5 S at 2.40 to 2.43 Å and 2 Mo at 3.08 to 3.09 Å. Those two atoms are 2.05 Å apart. Its largest moments, in μB, are 0.53 on N, 0.15 on Mo, 0.14 on Mo, 0.13 on Ti, 0.13 on Mo and 0.12 on Mo."}}, {"method": "HSE06", "charge": -2, "stable_for_fermi_levels_eV": [0.87, 1.43], "net_spin_μB": 1, "structure": "One N lies 0.62 Å from a 3-fold site of S, with 1 Ti at 1.98 Å and 2 Mo at 1.98 Å. One Ti lies on a 6-fold site of Mo, with 1 N at 1.98 Å, 5 S at 2.42 to 2.45 Å and 2 Mo at 3.02 Å. Those two atoms are 1.98 Å apart. Its largest moments, in μB, are 0.24 on N, 0.13 on Mo and 0.12 on Mo.", "energy_eV": {"HSE06": 2980.116}, "of_which_Kumagai_Oba_correction_eV": 0.784, "nearest_atoms": ["N 0.76 -0.44 -0.47", "Ti -0.76 0.44 0.47", "Mo 2.26 0.41 0.49", "Mo 0.77 -2.17 0.50", "S -2.40 -0.44 -1.07", "S -2.43 -0.44 1.97", "S -0.82 2.30 -1.07", "S -0.84 2.33 1.97", "S 0.77 -0.44 2.17", "S -0.81 -3.11 -1.07", "S 2.29 2.26 -1.07", "S 3.87 -0.44 -1.07", "S 2.31 -3.14 -1.07", "Mo -2.44 -2.27 0.45", "Mo 0.75 3.26 0.45", "Mo -2.43 3.25 0.44", "Mo -4.03 0.48 0.44"]}, {"method": "HSE06", "charge": -3, "stable_for_fermi_levels_eV": null, "net_spin_μB": 0, "structure": "One N lies 0.59 Å from a 3-fold site of S, with 2 Mo at 1.98 Å and 1 Ti at 2.00 Å. One Ti lies on a 6-fold site of Mo, with 1 N at 2.00 Å, 5 S at 2.41 to 2.42 Å and 2 Mo at 2.98 to 2.99 Å. Those two atoms are 2.00 Å apart.", "energy_eV": {"HSE06": 2981.547}, "of_which_Kumagai_Oba_correction_eV": 1.583}], "search": {"charges_tried": [-5, -4, -3, -2, -1, 0, 1], "r2SCAN_relaxations_in_the_small_cell": 261, "r2SCAN_relaxations_in_the_main_cell": 9, "HSE06_relaxations": 7}, "host_crystal": {"lattice": "measured (Physical Review B 65, 0921051, 2002), with the atoms relaxed in r²SCAN", "primitive_cell_Å": ["3.1690 0.0000 0.0000", "-1.5845 2.7444 0.0000", "0.0000 0.0000 12.3240"], "atoms_Å": ["Mo 0.0000 1.8296 3.0810", "Mo 1.5845 0.9148 9.2430", "S 0.0000 1.8296 7.6898", "S 1.5845 0.9148 4.6342", "S 1.5845 0.9148 1.5278", "S 0.0000 1.8296 10.7962"], "static_permittivity_in_r2SCAN_xx_yy_zz": [14.9, 14.9, 6.0], "supercells": {"small": {"atoms": 72, "nearest_image_Å": 11}, "main": {"atoms": 120, "nearest_image_Å": 12.7, "matrix": [[4, 0, 0], [0, -1, -1], [3, 5, 0]], "k_point": [0.23, 0.27, 0.25]}, "large": {"atoms": 240, "nearest_image_Å": 17.6}}}, "notes_on_the_results": {"notes_with_values_in_HSE06_unless_they_name_another_method": ["N_S–Ti_Mo(-3) fits a point charge poorly, so its correction may be off by 0.2 eV, by a rough estimate."]}, "run_times": ["search of many r²SCAN relaxations, four at a time, in the small cell, 11 runs (72 atoms): 918 to 2,703 s each on 16 vCPUs (AMD EPYC, Intel Xeon).", "r²SCAN relaxation, in the main cell, 16 runs: 61 to 209 s each on 8 vCPUs (AMD EPYC).", "HSE06 band edges, in the primitive cell (6 atoms): 14 s on 32 vCPUs (AMD EPYC).", "r²SCAN band edges, in the primitive cell, 2 runs (6 atoms): 10 s each on 32 vCPUs (AMD EPYC).", "HSE06 relaxation, in the main cell, 8 runs: 6 to 22 s each on one H100.", "r²SCAN relaxation, in the large cell: 50 s on 32 vCPUs (AMD EPYC).", "r²SCAN relaxation, in the large cell, 3 runs: 5 to 8 s each on one H100."]}